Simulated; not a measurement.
{"series": "on bare Ta(110): first HL dissociates at a bond to H; and in this step the two parts join again and leave", "what_changes": "the ligand L", "about": "These values are gathered from the members' own records, and the series may have further members that aren't given here. A pair of members is compared in the methods that have both. The methods disagree on it if two put it in opposite orders, each by more than any stated margin, and it's otherwise too close to tell if one is within that margin. Signs are counted likewise. A percentage is null where the mean size is within the margin. Agreement between methods doesn't show that they're right.", "quantities": [{"quantity": "the barrier from the lowest earlier minimum on the surface to the saddle, in eV", "methods_and_checks": ["Plane-wave PAW DFT on slabs in the DFT code, with no zero-point terms. A learned potential proposed the structures, r²SCAN+rVV10 converged them, and any other method is a single point on those. Too few measurements were found to check this sort of step. Against the barrier to H₂'s desorption from Cu(111), derived from experiments, r²SCAN+rVV10 was 0.10 eV too high (11% of its size). On the same structures the error was 0.01 eV (1%) in rev-vdW-DF2, 0.01 eV (1%) in RPBE. RPBE has no dispersion term, so can put a state that dispersion binds, as it does a large adsorbed molecule, far too high. The methods' agreement is therefore also counted without it."], "members": [{"member": "Br", "note": "The path rises with no saddle."}, {"member": "Cl", "note": "The path rises with no saddle."}, {"member": "Cp", "r²SCAN+rVV10": 1.17, "rev-vdW-DF2": 1.07, "RPBE": 1.04}, {"member": "Et", "r²SCAN+rVV10": 1.94, "rev-vdW-DF2": 1.79, "RPBE": 1.73}, {"member": "F", "r²SCAN+rVV10": 2.95, "rev-vdW-DF2": 2.59, "RPBE": 2.39}, {"member": "Me", "r²SCAN+rVV10": 2.08, "rev-vdW-DF2": 1.9, "RPBE": 1.83}, {"member": "NMe₂", "r²SCAN+rVV10": 1.99, "rev-vdW-DF2": 1.76, "RPBE": 1.5}, {"member": "OMe", "r²SCAN+rVV10": 2.7, "rev-vdW-DF2": 2.45, "RPBE": 2.34}], "agreement": {"margin": 0.03, "all methods but RPBE": {"on_each_member's_sign": {"agree": 6, "disagree": 0}, "on_each_pair's_order": {"agree": 14, "disagree": 0, "too_close_to_tell": 1}}, "all methods": {"on_each_member's_sign": {"agree": 6, "disagree": 0}, "on_each_pair's_order": {"agree": 14, "disagree": 1}}, "rev-vdW-DF2 against r²SCAN+rVV10": {"on_each_member's_sign": {"agree": 6, "disagree": 0}, "on_each_pair's_order": {"agree": 14, "disagree": 0, "too_close_to_tell": 1}, "mean_difference": -0.212, "mean_absolute_difference_as_percent_of_the_mean_size": 9.9, "mean_absolute_difference_in_changes_between_members_as_percent_of_their_mean_size": 14.6}, "RPBE against r²SCAN+rVV10": {"on_each_member's_sign": {"agree": 6, "disagree": 0}, "on_each_pair's_order": {"agree": 14, "disagree": 1}, "mean_difference": -0.333, "mean_absolute_difference_as_percent_of_the_mean_size": 15.6, "mean_absolute_difference_in_changes_between_members_as_percent_of_their_mean_size": 27.5}}}, {"quantity": "the largest rise on the whole way from the reactants to the products, any desorption included, in eV", "methods_and_checks": ["Plane-wave PAW DFT on slabs in the DFT code, with no zero-point terms. A learned potential proposed the structures, r²SCAN+rVV10 converged them, and any other method is a single point on those. Too few measurements were found to check this sort of step. Against the barrier to H₂'s desorption from Cu(111), derived from experiments, r²SCAN+rVV10 was 0.10 eV too high (11% of its size). On the same structures the error was 0.01 eV (1%) in rev-vdW-DF2, 0.01 eV (1%) in RPBE. RPBE has no dispersion term, so can put a state that dispersion binds, as it does a large adsorbed molecule, far too high. The methods' agreement is therefore also counted without it."], "members": [{"member": "Br", "note": "No saddle was found. Its own record lists a doubt.", "r²SCAN+rVV10": 4.16, "rev-vdW-DF2": 3.62, "RPBE": 3.04}, {"member": "Cl", "note": "No saddle was found. Its own record lists a doubt.", "r²SCAN+rVV10": 3.97, "rev-vdW-DF2": 3.46, "RPBE": 2.87}, {"member": "Cp", "r²SCAN+rVV10": 4.57, "rev-vdW-DF2": 3.85, "RPBE": 2.53}, {"member": "Et", "r²SCAN+rVV10": 1.94, "rev-vdW-DF2": 1.79, "RPBE": 1.73}, {"member": "F", "r²SCAN+rVV10": 3.36, "rev-vdW-DF2": 2.86, "RPBE": 2.39}, {"member": "Me", "r²SCAN+rVV10": 2.08, "rev-vdW-DF2": 1.9, "RPBE": 1.83}, {"member": "NMe₂", "r²SCAN+rVV10": 2.71, "rev-vdW-DF2": 2.3, "RPBE": 1.5}, {"member": "OMe", "r²SCAN+rVV10": 3.77, "rev-vdW-DF2": 3.27, "RPBE": 2.46}], "agreement": {"margin": 0.03, "all methods but RPBE": {"on_each_member's_sign": {"agree": 8, "disagree": 0}, "on_each_pair's_order": {"agree": 28, "disagree": 0}}, "all methods": {"on_each_member's_sign": {"agree": 8, "disagree": 0}, "on_each_pair's_order": {"agree": 24, "disagree": 4}}, "rev-vdW-DF2 against r²SCAN+rVV10": {"on_each_member's_sign": {"agree": 8, "disagree": 0}, "on_each_pair's_order": {"agree": 28, "disagree": 0}, "mean_difference": -0.439, "mean_absolute_difference_as_percent_of_the_mean_size": 13.2, "mean_absolute_difference_in_changes_between_members_as_percent_of_their_mean_size": 18.5}, "RPBE against r²SCAN+rVV10": {"on_each_member's_sign": {"agree": 8, "disagree": 0}, "on_each_pair's_order": {"agree": 24, "disagree": 4}, "mean_difference": -1.03, "mean_absolute_difference_as_percent_of_the_mean_size": 30.9, "mean_absolute_difference_in_changes_between_members_as_percent_of_their_mean_size": 57.1}}}, {"quantity": "the reaction energy, in eV", "methods_and_checks": ["Plane-wave PAW DFT on slabs in the DFT code, with no zero-point terms. A learned potential proposed the structures, r²SCAN+rVV10 converged them, and any other method is a single point on those. Too few measurements were found to check this sort of step. Against the barrier to H₂'s desorption from Cu(111), derived from experiments, r²SCAN+rVV10 was 0.10 eV too high (11% of its size). On the same structures the error was 0.01 eV (1%) in rev-vdW-DF2, 0.01 eV (1%) in RPBE. RPBE has no dispersion term, so can put a state that dispersion binds, as it does a large adsorbed molecule, far too high. The methods' agreement is therefore also counted without it."], "members": [{"member": "Br", "note": "Its own record lists a doubt.", "r²SCAN+rVV10": 4.16, "rev-vdW-DF2": 3.62, "RPBE": 3.04}, {"member": "Cl", "note": "Its own record lists a doubt.", "r²SCAN+rVV10": 3.97, "rev-vdW-DF2": 3.46, "RPBE": 2.87}, {"member": "Cp", "r²SCAN+rVV10": 4.57, "rev-vdW-DF2": 3.85, "RPBE": 2.53}, {"member": "Et", "r²SCAN+rVV10": 1.8, "rev-vdW-DF2": 1.36, "RPBE": 0.53}, {"member": "F", "r²SCAN+rVV10": 3.36, "rev-vdW-DF2": 2.86, "RPBE": 2.39}, {"member": "Me", "r²SCAN+rVV10": 1.72, "rev-vdW-DF2": 1.33, "RPBE": 0.73}, {"member": "NMe₂", "r²SCAN+rVV10": 2.71, "rev-vdW-DF2": 2.3, "RPBE": 1.28}, {"member": "OMe", "r²SCAN+rVV10": 3.77, "rev-vdW-DF2": 3.27, "RPBE": 2.46}], "agreement": {"margin": 0.03, "all methods but RPBE": {"on_each_member's_sign": {"agree": 8, "disagree": 0}, "on_each_pair's_order": {"agree": 27, "disagree": 0, "too_close_to_tell": 1}}, "all methods": {"on_each_member's_sign": {"agree": 8, "disagree": 0}, "on_each_pair's_order": {"agree": 25, "disagree": 3}}, "rev-vdW-DF2 against r²SCAN+rVV10": {"on_each_member's_sign": {"agree": 8, "disagree": 0}, "on_each_pair's_order": {"agree": 27, "disagree": 0, "too_close_to_tell": 1}, "mean_difference": -0.501, "mean_absolute_difference_as_percent_of_the_mean_size": 15.4, "mean_absolute_difference_in_changes_between_members_as_percent_of_their_mean_size": 8.8}, "RPBE against r²SCAN+rVV10": {"on_each_member's_sign": {"agree": 8, "disagree": 0}, "on_each_pair's_order": {"agree": 25, "disagree": 3}, "mean_difference": -1.28, "mean_absolute_difference_as_percent_of_the_mean_size": 39.3, "mean_absolute_difference_in_changes_between_members_as_percent_of_their_mean_size": 29.1}}}]}